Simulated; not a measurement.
{"formula": "CsCu3O2", "space_group": "P-3m1", "property": "Seebeck coefficient against doping and temperature", "of": {"carriers": "holes"}, "method": {"name": "Boltzmann equation at a constant relaxation time, on r²SCAN's bands with spin–orbit coupling", "program": "The DFT code and BoltzTraP2 26.3.1", "known_error": "In our only tests with gaps over 1 eV in r²SCAN, on three oxides and TiCoSb, whose gaps reach 2.2 eV, it fell short of all 14 measured coefficients, typically by a third."}, "notes": ["BoltzTraP2 interpolated the bands from 143 k-points that symmetry leaves distinct, and misses further points near the edges by about 1 meV.", "Each mass is that of one parabolic band with as many holes and the same conductivity or Seebeck coefficient.", "While one sign of carrier conducts, the coefficient depends on how the relaxation time changes with energy, and not on its length. The second set of values has scattering in proportion to the density of states, which in doped crystals missed measurements by more, nearly always falling short, and sometimes had the wrong sign.", "Doping only moves the Fermi level in the static crystal's bands, which is crude at 10²¹ per cm³. Phonon drag and polarons are left out, and whether the crystal can be so doped or so heated isn't calculated.", "The remaining notes are on the crystal's structure and ground state.", "r²SCAN puts Cu's and Ag's filled d levels too high, so such a compound's gap is typically 0.8 to 1.5 eV too narrow, and can close."], "caution": "Some of these results are doubtful; see the notes after them.", "values": {"net_doping_per_cm3": [1e+18, 1e+19, 1e+20, 1e+21], "seebeck_coefficient_microvolt_per_K": {"300 K": [604, 408, 227, 84], "600 K": [711, 514, 318, 138], "900 K": [762, 563, 366, 177]}, "seebeck_coefficient_with_scattering_by_density_of_states_microvolt_per_K": {"300 K": [500, 305, 138, 64], "600 K": [636, 439, 251, 105], "900 K": [704, 506, 312, 138]}, "seebeck_coefficient_by_axis_microvolt_per_K": {"a": {"300 K": [606, 410, 229, 84], "600 K": [713, 515, 320, 139], "900 K": [763, 564, 367, 177]}, "c": {"300 K": [544, 347, 159, -13], "600 K": [616, 417, 220, 25], "900 K": [656, 458, 260, 66]}}, "conductivity_over_relaxation_time_1e18_per_ohm_m_s": {"300 K": [0.023, 0.23, 2.2, 20], "600 K": [0.021, 0.21, 2.0, 19], "900 K": [0.019, 0.19, 1.9, 18]}, "conductivity_over_relaxation_time_by_axis_1e18_per_ohm_m_s": {"a": {"300 K": [0.033, 0.33, 3.2, 30], "600 K": [0.03, 0.3, 3.0, 28], "900 K": [0.028, 0.28, 2.8, 27]}, "c": {"300 K": [0.0022, 0.022, 0.18, 0.52], "600 K": [0.001, 0.01, 0.094, 0.4], "900 K": [0.00061, 0.006, 0.056, 0.31]}}, "undoped_seebeck_coefficient_microvolt_per_K": {"900 K": -128}, "undoped_seebeck_coefficient_with_scattering_by_density_of_states_microvolt_per_K": {"900 K": -353}, "undoped_seebeck_coefficient_by_axis_microvolt_per_K": {"a": {"900 K": 6}, "c": {"900 K": -1111}}, "undoped_conductivity_over_relaxation_time_1e18_per_ohm_m_s": {"900 K": 0.0003}, "undoped_conductivity_over_relaxation_time_by_axis_1e18_per_ohm_m_s": {"a": {"900 K": 0.00039}, "c": {"900 K": 0.00011}}, "undoped_carriers_of_each_sign_per_cm3": {"900 K": 6800000000000000.0}, "fermi_level_below_the_valence_band_top_eV": {"300 K": [-0.11, -0.05, 0.02, 0.13], "600 K": [-0.29, -0.17, -0.04, 0.12], "900 K": [-0.49, -0.31, -0.13, 0.09]}, "conductivity_mass_in_electron_masses": {"300 K": [1.2, 1.2, 1.3, 1.4], "600 K": [1.4, 1.4, 1.4, 1.5], "900 K": [1.5, 1.5, 1.5, 1.6]}, "seebeck_mass_in_electron_masses": {"300 K": [2.4, 2.4, 2.6, 2.9], "600 K": [2.7, 2.7, 2.7, 2.7], "900 K": [2.7, 2.7, 2.7, 2.6]}, "highest_power_factor_over_relaxation_time_1e10_W_per_m_K2_s": {"300 K": 16, "600 K": 37, "900 K": 56}, "doping_at_that_power_factor_per_cm3": {"300 K": 5e+20, "600 K": 8e+20, "900 K": 1e+21}, "seebeck_coefficient_at_that_power_factor_microvolt_per_K": {"300 K": 126, "600 K": 155, "900 K": 177}, "gap_of_these_bands_eV": 1.72}, "structure": {"cell": {"a": 5.106, "c": 5.59}, "sites": [["Cs", "1a", 0, 0, 0], ["Cu", "3f", 0.5, 0, 0.5], ["O", "2d", "1/3", "2/3", 0.3047]], "relaxed_in": "r²SCAN", "starting_structure": "a measured one from the Crystallography Open Database"}, "ground_state": {"method": "r²SCAN", "program": "dft", "energy_above_hull_meV_per_atom": 0, "magnetic_order": "none"}, "notes_on_the_results": {"notes": ["The bands have a gap of 1.72 eV, against a gap of 1.74 eV without spin–orbit coupling.", "Within 0.3 eV of their top, the valence bands have maxima at A (one valley) and at A (one valley, 0.04 eV lower). Valleys with a barrier of under 15 meV between them count as one.", "The undoped values hang on the gap, and the coefficient above all on the assumption that electrons and holes have the same relaxation time. At 900 K they hold only for a perfect crystal, since a real one's defects can outnumber so few carriers. At 900 K the coefficient can be tens of μV/K off, since the sums count no state over 18 kT from the Fermi level. At 300 and 600 K the gap is too wide for the sums to give them.", "The values without an axis are for grains of all orientations side by side. It can conduct under 5% as well along c as it does at best, so the coefficient there is of little use.", "The highest power factor is sought among the dopings of 10¹⁷ to 10²¹ per cm³ that give the coefficient the carriers' own sign, and leave the Fermi level within 0.5 eV of the gap. At 900 K it is still rising at one of those limits."]}, "run_times": {"this_property": ["r²SCAN+SOC single point with band energies, 2 runs (6 atoms, 100 k-points): 12 s (bands at 55 k-points) and 16 s (bands at 116 k-points) on 16 vCPUs (Intel Xeon).", "BoltzTraP2, band interpolation and Boltzmann transport (6 atoms, 4 bands, 143 irreducible k-points): 4 s on 4 vCPUs (AMD EPYC).", "BoltzTraP2, band interpolation and search for valleys (6 atoms, 4 bands, 143 irreducible k-points): 2 s on 4 vCPUs (AMD EPYC).", "Together these used 7.9 vCPU-minutes."]}}